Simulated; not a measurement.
{"formula": "CsSrCrS4", "space_group": "P2_1/m", "property": "band gap", "method": {"name": "HSE06, without phonons or spin–orbit coupling", "program": "dft", "known_error": "In our tests on 44 magnetic insulators of 3d metals, HSE06 missed the measured gap, mostly an edge of absorption, by 0.7 eV on average, and was usually too wide."}, "notes": ["The least direct gap is taken within one spin.", "HSE06 can open a false gap in a magnetic chalcogenide, pnictide or intermetallic compound of V, Cr, Fe, Co or Ni that is really a metal, or make a real gap far too wide: in one of our tests three times the measured one.", "Coordinates of k are in the reciprocal axes of the conventional cell.", "The remaining notes are on the crystal's structure and ground state.", "Without a U, r²SCAN+rVV10 can turn an insulating sulfide or selenide with moments into a metal, as r²SCAN did GaV₄S₈ in our tests, though most such metals had no gap in HSE06 either.", "r²SCAN+rVV10 can give a metal moments that are too large, or that the real one lacks, and can choose the wrong order."], "caution": "The crystal's structure or ground state is in some doubt; see the notes after the results.", "values": {"band_gap_eV": 0.9, "gap_type": "indirect, but nearly direct", "valence_top_at": "zone-boundary point k = (0, 0, 0.5)", "conduction_bottom_at": "Γ", "least_direct_gap_eV": 0.92, "least_direct_gap_at": "Γ"}, "structure": {"cell": {"a": 6.262, "b": 6.685, "c": 9.777, "beta": 110.99}, "sites": [["Cs", "2e", 0.165, 0.25, 0.4111], ["Sr", "2e", 0.2803, 0.25, 0.9738], ["Cr", "2e", 0.6664, 0.25, 0.803], ["S", "2e", 0.8462, 0.25, 0.0347], ["S", "2e", 0.8889, 0.25, 0.6856], ["S", "4f", 0.4506, -0.0026, 0.7558]], "relaxed_in": "r²SCAN+rVV10", "starting_structure": "a calculated one from the Alexandria database"}, "ground_state": {"method": "r²SCAN+rVV10", "program": "dft", "energy_above_hull_meV_per_atom": 111, "band_gap_eV": 0.0, "magnetic_order": "ferromagnetic", "kind_of_order_is_decided_in_this_method": false}, "notes_on_the_results": {"notes": ["Both edges belong to the majority spin.", "The structure was relaxed as a metal's, since r²SCAN+rVV10 leaves it no gap.", "The remaining notes are on the crystal's structure and ground state.", "The magnetic order is undecided, since the lowest states are too close to rank with confidence."]}, "run_times": {"this_property": ["HSE06 single point with band energies, 2 runs (14 atoms, 40 k-points, spin-polarised): 77 s (bands at 5 k-points) and 82 s (bands at 12 k-points) on 16 vCPUs (Intel Xeon).", "HSE06 single point with band energies (14 atoms, 40 k-points, bands at 12 k-points, spin-polarised): 1.9 min on 32 vCPUs (Intel Xeon).", "PBEsol+U single point, 4 runs (14 atoms, 12 k-points, spin-polarised): 13 to 16 s each on 4 vCPUs (Intel Xeon), summing to 58 s.", "PBEsol+U search for the lowest filling of the orbitals (14 atoms, 12 k-points, spin-polarised, light settings): 1.7 min on 4 vCPUs (Intel Xeon).", "Together these used 1.9 vCPU-hours."]}}